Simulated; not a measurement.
{"material": "amorphous Ge₃₂S₃₉Te₂₉", "family": "selector and phase-change alloys", "design": {"base": "Ge", "second": "Te", "second_percent": 29, "third": "S", "third_percent": 39, "fourth": null, "fourth_percent": 0}, "nominal_atomic_percent": {"Ge": 32.0, "S": 39.0, "Te": 29.0}, "method": "A learned potential (a NEP) cooled 6 melts of about 100 atoms (starting temperature 1200 K) at 0.7 K/ps, under 0.3 GPa, and another, PET-MAD, annealed them. r²SCAN+rVV10 then relaxed each glass's atoms and volume at 0 K. The melts were cooled under a load, which was chosen to bring six trial glasses near their measured densities. So fast a quench leaves more disorder than a real glass has, and the composition may really crystallise or unmix. The cells were relaxed in r²SCAN+rVV10 at one k-point, without spin, first by VASP and then more tightly by our DFT code, which moved a cell's atoms by up to 0.30 Å. The density, the neighbours, the spectrum and HSE06's levels are our DFT code's, of the cells as it left them. The moduli, the formation energy and any dielectric constant are VASP's, of the cells as VASP had left them. A cell counts as relaxed if no force is over 0.15 eV/Å. A learned potential proposes how the ions follow a strain or a field, and directions in which it slides are pinned. That can leave one cell's modulus a fifth too high. The moduli are Voigt's averages, an upper bound. Neighbours are counted within 0.4 Å of the sum of their covalent radii but not across four-membered rings, and their means are over the atoms. The mean bond length averages each kind of bond's median. The formation energy is from the elements' crystals and molecules, whose runs had their own cutoff and k-meshes, with no correction. The electrons' responses are plain r²SCAN's. The spectrum is our DFT code's, of independent electrons on a 2×2×2 mesh, with the empty bands raised by HSE06's shift. Tauc's line is fitted where α is 100,000 to 400,000 per cm. The index is at 1550 nm, from that spectrum alone. The index leaves out the defects' absorption, below the Tauc gap or under 0.25 eV in r²SCAN. From that cut up to the foot of the range of Tauc's fit, or to 0.2 eV above the cut if that is higher, ε₂ is capped by a curve of Tauc's form, (1 − cut/E)², which is scaled to meet the spectrum there, so that ε₂ falls to zero with no step. That shape is a choice. The index's standard error holds the cut and the cap still. A nearly gapless cell's index can be a fifth from the others'. In plain r²SCAN the mean gap of the cells is 0.71 eV at Γ, but 0.58 eV on the spectrum's mesh, so a gap at Γ can overstate a cell's band gap.", "check_against_measurements": {"summary": "Against measurements on chalcogenide films and glasses, this method's mean error, and its root-mean-square error in a change, were: density 3% low and 4% (32 cases, and 1 with no value); Young's modulus 14% low and 20% (32 cases); index 7% high and 11% (18 cases); dielectric constant κ 4% high and 24% (8 cases, and 2 with no value); Tauc gap 22% low and 29% (27 cases). Over amorphous materials of all sorts, they were 1% high and 2% for 50 bond lengths, and 1% high and 13% for 53 coordination numbers. Between like materials the Tauc gap did no better than predicting no change. There were too few cases to judge dielectric constant κ. No formation energy or thermal conductivity was compared. The check didn't have the cap on the spectrum, or our DFT code's relaxation, spectra and levels, so the errors with those are untested.", "properties": {"density": {"bar": "met", "least_change_taken_as_resolved": "10%"}, "Young's modulus": {"bar": "missed, with an error in a change of 20%, against a bar of 13% and 44% for predicting no change", "least_change_taken_as_resolved": "22%"}, "refractive index": {"bar": "missed, with an error in a change of 11%, against a bar of 3.5% and 22% for predicting no change", "least_change_taken_as_resolved": "13%"}, "mean bond length": {"bar": "missed, with an error in a change of 2.7% among films, against a bar of 2% and 22% for predicting no change", "least_change_taken_as_resolved": "4%"}, "mean coordination number": {"bar": "missed, with an error in a change of 13% (15% among films), against a bar of 10% and 69% for predicting no change", "least_change_taken_as_resolved": "17%"}}, "failed": {"Tauc gap, between like materials": "an error in a change of 29%, against a bar of 9% and 24% for predicting no change"}}, "density_g_per_cm3": {"mean": 4.029, "standard_error": 0.035, "cells": 6}, "youngs_modulus_gpa": null, "refractive_index": {"mean": 2.815, "standard_error": 0.036, "cells": 6}, "static_dielectric_constant": {"mean": 12.231, "standard_error": 1.03, "cells": 2}, "tauc_gap_ev": {"mean": 1.123, "standard_error": 0.046, "cells": 6}, "mean_coordination": {"mean": 2.643, "standard_error": 0.008, "cells": 6}, "mean_bond_length_angstrom": {"mean": 2.401, "standard_error": 0.003, "cells": 6}, "formation_energy_ev_per_atom": {"mean": -0.146, "standard_error": 0.002, "cells": 6}, "reuss_lower_bound_on_youngs_modulus_gpa": null, "neighbours": {"Ge": {"Ge": {"number": 0.177, "median_distance_angstrom": 2.485}, "S": {"number": 2.448, "median_distance_angstrom": 2.24}, "Te": {"number": 1.229, "median_distance_angstrom": 2.612}}, "S": {"Ge": {"number": 2.009, "median_distance_angstrom": 2.24}}, "Te": {"Ge": {"number": 1.356, "median_distance_angstrom": 2.612}, "Te": {"number": 0.77, "median_distance_angstrom": 2.768}}}, "spectrum": {"note": "Near and below the gap it includes the defect states that so fast a quench leaves. There one cell's transition can dominate, and so coarse a mesh can exaggerate it. Points that those lowest transitions dominate are left out.", "photon_energy_ev": [0.1, 1.1, 1.6, 2.1, 2.6, 3.1, 3.6, 4.1], "epsilon_2": [0.0, 0.422, 1.783, 3.752, 5.361, 6.687, 6.923, 6.907]}, "each_cells_hse06_gap_between_levels_at_gamma_ev": [0.764, 1.316, 0.757, 0.772, 1.184, 1.422], "hse06_shift_of_the_spectrum_ev": 0.436, "each_cells_refractive_index": [2.823, 2.934, 2.76, 2.809, 2.875, 2.681], "notes_on_the_results": {"why_null": "Values of youngs_modulus_gpa and reuss_lower_bound_on_youngs_modulus_gpa that aren't known to be sound are left out.", "remarks": ["Cell 1 gave no response to a field. As VASP had left it, its ε∞ was very uneven or far too large, as a level in the gap can make it, and is left out.", "Cell 3 gave no response to a field. As VASP had left it, its gap in r²SCAN is under 0.25 eV, which is too narrow for a finite field.", "HSE06's highest filled and lowest empty levels at Γ may be a defect's.", "HSE06's shift is how much further apart it puts the six levels on each side of the gap, on average, than r²SCAN does.", "Tauc's line is fitted to the cells' mean r²SCAN spectrum of independent electrons, raised by HSE06's shift, where α is 100,000 to 400,000 cm⁻¹.", "The cells that have a spectrum have a mean density of 4.029 g/cm³.", "The index depends on the place and the shape of its cut. With a linear ramp from 0.2 eV below the cut to 0.2 eV above it, in place of the cap, it would be 2.844."]}, "run_times": ["melt and quench on a learned NEP in LAMMPS, and an anneal on PET-MAD-S 1.6, 6 runs (100 atoms): 2,361 to 2,422 s each on 4 vCPUs (AMD EPYC).", "r²SCAN+rVV10 relaxation in our DFT code, 6 runs (100 atoms): 62 to 128 s each on 8 vCPUs (AMD EPYC, Intel Xeon).", "r²SCAN optical spectrum and HSE06 levels in our DFT code, 6 runs (100 atoms): 85 to 170 s each on 16 vCPUs (AMD EPYC, Intel Xeon)."]}